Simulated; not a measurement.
{"formula": "Au2Zn2Sn", "space_group": "P4/mbm", "property": "electric field gradients and quadrupole couplings", "method": {"name": "r²SCAN", "program": "dft", "known_error": "These runs use's own PAW data, which differ from the ground state's."}, "notes": ["The gradients are for atoms at rest. Vzz is the tensor's principal value of largest size. A coupling is the size of eQVzz/h, for the isotope's tabulated quadrupole moment Q (Stone, IAEA, INDC(NDS)-0833, 2021).", "Spin–orbit coupling is left out, which can move the gradients at and beside Au and Sn. In our tests it moved some heavy elements' by next to nothing, and Bi's in Bi₂Se₃ by over half."], "caution": "Some of these results are doubtful; see the notes after them.", "structure": {"cell": {"a": 7.878, "c": 2.916}, "sites": [["Au", "4g", 0.1699, 0.6699, 0], ["Zn", "4h", 0.3745, 0.8745, 0.5], ["Sn", "2a", 0, 0, 0]], "relaxed_in": "r²SCAN", "starting_structure": "a calculated one from the Alexandria database"}, "values": {"sites": {"Au": {"Vzz_1e21_V_per_m2": -14.5, "asymmetry": 0.66, "Vzz_axis": "along c (towards a neighbouring Au)", "isotope": "197Au", "quadrupole_coupling_size_MHz": 191, "highest_NQR_line_MHz": 102}, "Zn": {"Vzz_1e21_V_per_m2": 2.54, "asymmetry": 0.86, "isotope": "67Zn", "quadrupole_coupling_size_MHz": 7.49, "highest_NQR_line_MHz": 2.03}, "Sn": {"Vzz_1e21_V_per_m2": -14.9, "asymmetry": 0.0}}}, "ground_state": {"method": "r²SCAN", "program": "dft", "energy_above_hull_meV_per_atom": 81, "magnetic_order": "none"}, "notes_on_the_results": {"notes": ["By Löwdin's projections in the DFT code, Au's d orbitals hold 9.73 electrons, and dxy + dx²−y² − (dxz + dyz)/2 − dz² is −0.02, with z along the axis of Vzz. These counts move charge from anions to cations, so they compare only between sites with like neighbours, and to about 0.03 electron. A positive imbalance makes Vzz more positive, but uneven p orbitals, which aren't counted, often outweigh it.", "The gradient at Au is less sure than the known error says. Those of linear gold(I) were 11 to 38% too small, and those of square-planar gold(III) up to 1.9 mm/s off, most of all where the measured one is near zero.", "At Zn and Sn, a coarser mesh of k-points may change the gradient by up to a quarter, or by 0.04 × 10²¹ V/m² where it is small.", "Where the asymmetry is near 1, Vzz's sign and axis say little."]}, "run_times": {"this_property": ["r²SCAN single point with electric field gradients (10 atoms, 2,176 k-points): 2.5 min on 4 vCPUs (Intel Xeon).", "r²SCAN single point with electric field gradients on a coarser k-mesh as a check (10 atoms, 960 k-points): 36 s on 4 vCPUs (Intel Xeon).", "r²SCAN single point (10 atoms, 500 k-points): 47 s on 4 vCPUs (Intel Xeon).", "Together these used 16 vCPU-minutes."]}}